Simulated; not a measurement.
{"formula": "CsAu(NH3)", "space_group": "C2/c", "property": "Bader charges", "method": {"name": "r²SCAN, with Bader's analysis of the density", "program": "our DFT code", "known_error": "In our tests on over 100 crystals, our DFT code's and VASP's mean charges of an element differed by 0.01 e in the median, and by about 0.3 e at most, in perchlorates, where our DFT code's match a calculation with all the electrons."}, "notes": ["A Bader charge is not an oxidation state: in a salt it's usually smaller, and in an alloy it also counts how the atoms share the space.", "Our own script averages the atoms' charges, and gives any maximum of the density on a bond between two like atoms of a non-metal or metalloid to those atoms.", "The values leave out spin–orbit coupling.", "The remaining notes are on the crystal's structure and ground state.", "A crystal with this formula and space group has been made, but this one began from another, predicted structure, and needn't have the same arrangement of atoms."], "values": {"mean_charges_e": {"Cs": 0.79, "Au": -0.72, "N": -1.2, "H": 0.38}, "mean_basin_volumes_Å3": {"Cs": 36.9, "Au": 39.1, "N": 19.0, "H": 4.2}}, "structure": {"cell": {"a": 7.624, "b": 7.011, "c": 16.614, "beta": 103.01}, "sites": [["Cs", "8f", 0.0731, 0.1244, 0.3949], ["Au", "8f", 0.099, 0.3746, 0.951], ["N", "8f", 0.2233, 0.2686, 0.751], ["H", "8f", 0.1204, 0.2953, 0.7007], ["H", "8f", 0.173, 0.2939, 0.8023], ["H", "8f", 0.2475, 0.1257, 0.7506]], "relaxed_in": "r²SCAN", "starting_structure": "a calculated one from the Alexandria database"}, "ground_state": {"method": "r²SCAN", "program": "our DFT code", "energy_above_hull_meV_per_atom": 12, "magnetic_order": "none"}, "notes_on_the_results": {"notes": ["The remaining notes are on the crystal's structure and ground state.", "At its size, the gap in r²SCAN is typically 20 to 40% too narrow, by our tests, and can be under half the real one."]}, "run_times": {"this_property": ["Our DFT code, r²SCAN single point with Bader charges (24 atoms, 98 k-points): 16 s on 16 vCPUs (Intel Xeon)."]}}